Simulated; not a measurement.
{"formula": "Bi6WO12", "space_group": "R-3", "property": "lattice thermal conductivity", "of": {"temperature_K": 300}, "method": {"name": "the phonons' Boltzmann equation with three-phonon, four-phonon and isotope scattering, and wave-like tunnelling between branches, on forces from r²SCAN+rVV10", "program": "The DFT code, phono3py 4.13 and FourPhonon 1.3, with our own scripts for the force constants", "known_error": "In our test of r²SCAN near 300 K on 7 crystals with such strongly damped phonons, it was typically a factor of 1.4 from the measured value, and mostly too low."}, "notes": ["The crystal is taken as perfectly ordered, and any mixing of its elements on one kind of site, as in a solid solution, would usually lower the conductivity, and greatly if their masses differ widely.", "The conductivity is a mean over directions, for the perfect lattice as it is at 0 K, whether or not that survives to this temperature.", "The force constants were fitted to the forces in 74 randomly displaced supercells, with Born charges found by perturbation theory with r²SCAN.", "The strongest bonds set the cubic forces' share, which says little of a loosely held atom.", "The carriers' medians are weighted by the heat that each mode carries, and that of the free path needn't be the product of the other two. These medians follow whichever modes still carry the heat, so more scattering can raise them.", "Branches are counted from the lowest at each wavevector.", "The phonons' mesh has 375 wavevectors, and a listed mode's share of the heat is that of all its equivalent wavevectors together. The modes nearest Γ also stand for the longer waves that the mesh misses, so their shares, and those of the lowest frequencies, depend on the mesh.", "Tunnelling between branches is in the conductivity, and is left out of the shares of the heat and of the medians.", "The grains' walls are taken to scatter every phonon. The values by axis within one grain have the bulk crystal's tunnelling.", "Wavevectors q are in the reciprocal axes of the conventional cell. After ≡ comes the shortest equivalent one.", "The vibrations are calculated without spin–orbit coupling, which can shift them with such heavy atoms.", "The remaining notes are on the crystal's structure and ground state.", "Without spin–orbit coupling, a wide gap in r²SCAN+rVV10 of an oxide of Bi is typically within about 10% of the measured edge of absorption.", "With spin–orbit coupling a gap in r²SCAN+rVV10 is usually too narrow, so it needn't be nearer the real one than the gap without."], "caution": "Some of these results are doubtful; see the notes after them.", "structure": {"cell": {"a": 10.357, "c": 9.315}, "sites": [["Bi", "18f", 0.0474, 0.2407, 0.6582], ["W", "3a", 0, 0, 0], ["O", "18f", 0.0423, 0.1704, 0.8835], ["O", "18f", 0.0398, 0.2012, 0.3869]], "relaxed_in": "r²SCAN+rVV10", "starting_structure": "a calculated one from the Alexandria database"}, "values": {"conductivity_W_per_m_K": 2.0, "conductivity_by_axis_W_per_m_K": {"a": 1.8, "b": 1.8, "c": 2.6}, "isotopically_pure_conductivity_W_per_m_K": 2.0, "conductivity_in_100_nm_grains_W_per_m_K": 1.7, "conductivity_by_axis_within_one_100_nm_grain_W_per_m_K": {"a": 1.4, "b": 1.4, "c": 2.3}, "frequency_below_which_heat_is_carried_in_100_nm_grains_cm-1": {"50%": 41, "90%": 231}, "percent_of_heat_by_the_lowest_three_branches_in_100_nm_grains": 67, "lattice_thermal_diffusivity_mm2_per_s": 0.89, "isochoric_heat_capacity_MJ_per_m3_K": 2.29, "heat_carriers": {"median_free_path_nm": 16, "median_speed_km_per_s": 2.1, "median_lifetime_ps": 7.6, "percent_of_heat_capacity_that_carries_half_the_heat": 0.92}, "frequency_below_which_heat_is_carried_cm-1": {"50%": 36, "90%": 186}, "percent_of_heat_by_frequency_cm-1": {"0 to 50": 69, "50 to 100": 14, "100 to 150": 5, "150 to 200": 3, "200 to 250": 2, "250 to 300": 2, "over 300": 5}, "percent_of_heat_by_branch": {"1": 32, "2": 25, "3": 16, "4": 2, "5": 1, "6": 1, "7 to 57": 23}, "modes_that_carry_the_most_heat": [{"branch": 1, "at": "q = (1/5, 0, 0)", "equivalent_wavevectors": 6, "frequency_cm-1": 10, "speed_km_per_s": 2.3, "lifetime_ps": 47, "percent_of_heat": 6.7}, {"branch": 2, "at": "q = (1/5, 0, 0)", "equivalent_wavevectors": 6, "frequency_cm-1": 15, "speed_km_per_s": 2.5, "lifetime_ps": 33, "percent_of_heat": 5.4}, {"branch": 3, "at": "q = (1/5, 0, 0)", "equivalent_wavevectors": 6, "frequency_cm-1": 26, "speed_km_per_s": 3.3, "lifetime_ps": 16, "percent_of_heat": 4.7}, {"branch": 1, "at": "q = (0, 1/5, 1/5)", "equivalent_wavevectors": 6, "frequency_cm-1": 21, "speed_km_per_s": 2.5, "lifetime_ps": 23, "percent_of_heat": 3.4}, {"branch": 3, "at": "q = (0, 1/5, 1/5)", "equivalent_wavevectors": 6, "frequency_cm-1": 37, "speed_km_per_s": 3.9, "lifetime_ps": 7.6, "percent_of_heat": 2.6}, {"branch": 2, "at": "q = (1/5, 1/5, 0)", "equivalent_wavevectors": 6, "frequency_cm-1": 27, "speed_km_per_s": 2.2, "lifetime_ps": 22, "percent_of_heat": 2.2}, {"branch": 3, "at": "q = (1/5, 0, 1/5)", "equivalent_wavevectors": 6, "frequency_cm-1": 39, "speed_km_per_s": 3.5, "lifetime_ps": 7.6, "percent_of_heat": 2.1}, {"branch": 2, "at": "q = (1/5, 0, 1/5)", "equivalent_wavevectors": 6, "frequency_cm-1": 24, "speed_km_per_s": 2.2, "lifetime_ps": 17, "percent_of_heat": 2.0}], "heat_capacity_weighted_anharmonic_linewidth_percent_of_frequency": 4.8, "cubic_forces_at_classical_thermal_displacements_percent_of_harmonic": 17, "four_phonon_percent_of_heat_carrying_phonons_scattering": 11, "tunnelling_percent_of_conductivity": 24}, "ground_state": {"method": "r²SCAN+rVV10", "program": "dft", "energy_above_hull_meV_per_atom": 16, "magnetic_order": "none"}, "notes_on_the_results": {"notes": ["The conductivity would be 10% higher without four-phonon scattering, and unchanged in the relaxation-time approximation.", "Our own correction for the longest sound waves, which phono3py's mesh samples poorly, gives 11% of the conductivity.", "Tunnelling isn't calculated again for the mean values without four-phonon scattering, with one isotope of each element and in grains, but is held at 0.49 W/(m K).", "By the fitted force constants, the lowest optical mode at Γ is 70 cm⁻¹, with 79% of its kinetic energy on Bi and 16% on W; and the lowest mode of the waves that double the cell, at q = (0, 1/2, 1) ≡ (1/2, 1/2, 0), is 37 cm⁻¹, with 74% of its kinetic energy on Bi, 13% on W and 12% on O. Under 40 cm⁻¹ the fit can be off by tens of cm⁻¹, and can hide a weak instability.", "At 300 K its phonons are strongly damped. Heat then also shifts their frequencies, which is left out, and can change the value by a third or more.", "A separate calculation of its harmonic spectrum, by frozen waves, found no imaginary mode at its own wavevectors."]}, "run_times": {"this_property": ["Drawing of randomly displaced supercells: 2 s on 4 vCPUs (AMD EPYC).", "r²SCAN+rVV10 single point, 78 runs: from 7 s (57 atoms, 4 k-points) to 41 s (95 atoms, 2×2×2 k-mesh) on 16 vCPUs (AMD EPYC), summing to 22 min.", "r²SCAN DFPT permittivity and Born charges with their ground state (19 atoms, 4×4×4 k-mesh, further k-points of its own for the field's response): 32 s on 16 vCPUs (AMD EPYC).", "phono3py and FourPhonon, phonon Boltzmann transport with three-phonon scattering and randomly sampled four-phonon processes, after a fit of force constants to given forces (19 atoms, 375 three-phonon q-points): 4.3 min on 16 vCPUs (Intel Xeon).", "Together these used 7.1 vCPU-hours."]}}